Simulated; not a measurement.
{"formula": "BAsO4", "space_group": "I-4", "property": "infrared spectrum", "method": {"name": "r²SCAN, from the harmonic vibrations at Γ and the Born charges", "program": "dft", "known_error": "In our tests of r²SCAN on 200 measured infrared and Raman lines of 41 crystals, half of the frequencies were within 1.6% and nine in ten within 7%, soft ones worst, but no intensity was compared with a measurement."}, "notes": ["By symmetry, the optical modes are 3A, seen in Raman spectra alone; and 4B + 4E, seen in both Raman and infrared spectra.", "The lines are at their harmonic, transverse frequencies. Stability away from Γ wasn't calculated. Intensities are areas, averaged over directions and for a mole of the formula as it's written. A relative one has the largest as 100, and is null where symmetry forbids the line. Brackets give the direction of the field that is absorbed. Only the main shares of the kinetic energy are given. A line with no motion named may still stretch bonds.", "The remaining notes are on the crystal's structure and ground state.", "The gap in r²SCAN is typically 20 to 30% too narrow, by our tests."], "structure": {"cell": {"a": 4.486, "c": 6.813}, "sites": [["B", "2a", 0, 0, 0], ["As", "2c", 0, 0.5, 0.25], ["O", "8g", 0.1579, 0.2246, 0.1175]], "relaxed_in": "r²SCAN", "starting_structure": "a measured one from the Crystallography Open Database"}, "values": {"infrared_active_lines": 8, "strongest_line_cm-1": 921, "its_intensity_km_per_mol": 2577, "total_intensity_km_per_mol": 5117, "highest_polar_longitudinal_frequency_cm-1": 1112, "lines": [{"frequency_cm-1": 216, "symmetry": "E (⊥ c)", "relative_intensity": 2, "raman_active": true, "kinetic_energy": "O 95%", "motion": "turns BO₄ groups"}, {"frequency_cm-1": 369, "symmetry": "B (∥ c)", "relative_intensity": 13, "raman_active": true, "kinetic_energy": "O 66%, As 34%"}, {"frequency_cm-1": 390, "symmetry": "A", "relative_intensity": null, "raman_active": true, "kinetic_energy": "O 100%", "motion": "bends BO₄ groups"}, {"frequency_cm-1": 479, "symmetry": "E (⊥ c)", "relative_intensity": 16, "raman_active": true, "kinetic_energy": "O 57%, As 32%"}, {"frequency_cm-1": 495, "symmetry": "A", "relative_intensity": null, "raman_active": true, "kinetic_energy": "O 100%", "motion": "turns BO₄ groups"}, {"frequency_cm-1": 579, "symmetry": "B (∥ c)", "relative_intensity": 0, "raman_active": true, "kinetic_energy": "O 94%", "motion": "bends BO₄ groups"}, {"frequency_cm-1": 803, "symmetry": "B (∥ c)", "relative_intensity": 0, "raman_active": true, "kinetic_energy": "O 45%, B 39%, As 15%", "motion": "bends BO₄ groups"}, {"frequency_cm-1": 844, "symmetry": "E (⊥ c)", "relative_intensity": 13, "raman_active": true, "kinetic_energy": "O 56%, B 31%", "motion": "bends BO₄ groups"}, {"frequency_cm-1": 902, "symmetry": "B (∥ c)", "relative_intensity": 55, "raman_active": true, "kinetic_energy": "O 51%, B 48%", "motion": "stretches B–O antisymmetrically"}, {"frequency_cm-1": 921, "symmetry": "E (⊥ c)", "relative_intensity": 100, "raman_active": true, "kinetic_energy": "B 50%, O 49%", "motion": "stretches B–O antisymmetrically"}, {"frequency_cm-1": 980, "symmetry": "A", "relative_intensity": null, "raman_active": true, "kinetic_energy": "O 100%", "motion": "stretches B–O symmetrically"}]}, "ground_state": {"method": "r²SCAN", "program": "dft", "energy_above_hull_meV_per_atom": 0, "magnetic_order": "none"}, "notes_on_the_results": {"notes": ["The Born charges, as means over directions and each element's atoms, are 2.74 for B, 3.71 for As and −1.61 for O.", "The remaining notes are on the crystal's structure and ground state.", "An estimate puts this formula's other structure higher. It rests on a stored DFT result in the DFT code's r²SCAN+rVV10, shifted by a fit to the scale of the DFT code's r²SCAN. Only the shift depends on a structure that a learned potential relaxed."]}, "run_times": {"this_property": ["r²SCAN DFPT Γ-point phonons, permittivity and Born charges with their ground state (6 atoms, 5×5×5 k-mesh, 5×5×5 k-mesh for the density and further k-points of its own for the field's response): 17 s on 4 vCPUs (AMD EPYC)."]}}